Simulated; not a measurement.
{"formula": "Mg8Pd2Au", "space_group": "C2/m", "property": "electric field gradients and quadrupole couplings", "method": {"name": "r²SCAN", "program": "our DFT code", "known_error": "These runs use's own PAW data, which differ from the ground state's."}, "notes": ["The gradients are for atoms at rest. Vzz is the tensor's principal value of largest size. A coupling is the size of eQVzz/h, for the isotope's tabulated quadrupole moment Q (Stone, IAEA, INDC(NDS)-0833, 2021). A site's number counts its element's sites in the structure's order.", "Spin–orbit coupling is left out, which can move the gradients at and beside Au. In our tests it moved some heavy elements' by next to nothing, and Bi's in Bi₂Se₃ by over half."], "caution": "Some of these results are doubtful; see the notes after them.", "values": {"sites": {"Mg1": {"Vzz_1e21_V_per_m2": 2.23, "asymmetry": 0.06, "isotope": "25Mg", "quadrupole_coupling_size_MHz": 10.7, "highest_NQR_line_MHz": 3.21}, "Mg2": {"Vzz_1e21_V_per_m2": 0.3, "asymmetry": 0.37, "isotope": "25Mg", "quadrupole_coupling_size_MHz": 1.47, "highest_NQR_line_MHz": 0.428}, "Mg3": {"Vzz_1e21_V_per_m2": -0.72, "asymmetry": 0.86, "isotope": "25Mg", "quadrupole_coupling_size_MHz": 3.49, "highest_NQR_line_MHz": 0.944}, "Mg4": {"Vzz_1e21_V_per_m2": 0.97, "asymmetry": 0.48, "isotope": "25Mg", "quadrupole_coupling_size_MHz": 4.66, "highest_NQR_line_MHz": 1.34}, "Pd": {"Vzz_1e21_V_per_m2": 2.59, "asymmetry": 0.07, "isotope": "105Pd", "quadrupole_coupling_size_MHz": 41.3, "highest_NQR_line_MHz": 12.4}, "Au": {"Vzz_1e21_V_per_m2": -7.87, "asymmetry": 0.65, "Vzz_axis": "along c", "isotope": "197Au", "quadrupole_coupling_size_MHz": 104, "highest_NQR_line_MHz": 55.6}}}, "structure": {"cell": {"a": 15.266, "b": 4.533, "c": 6.488, "beta": 111.31}, "sites": [["Mg", "4i", 0.1062, 0, 0.4478], ["Mg", "4i", 0.1687, 0, 0.9371], ["Mg", "4i", 0.3118, 0, 0.7304], ["Mg", "4i", 0.4754, 0, 0.2352], ["Pd", "4i", 0.316, 0, 0.3218], ["Au", "2a", 0, 0, 0]], "relaxed_in": "r²SCAN", "starting_structure": "a calculated one from the Alexandria database"}, "ground_state": {"method": "r²SCAN", "program": "our DFT code", "energy_above_hull_meV_per_atom": 28, "magnetic_order": "none"}, "notes_on_the_results": {"notes": ["At Au, a coarser mesh of k-points changes the gradient by 7%.", "By Löwdin's projections in our DFT code, Au's d orbitals hold 9.83 electrons, and dxy + dx²−y² − (dxz + dyz)/2 − dz² is +0.01, with z along the axis of Vzz. These counts move charge from anions to cations, so they compare only between sites with like neighbours, and to about 0.03 electron. A positive imbalance makes Vzz more positive, but uneven p orbitals, which aren't counted, often outweigh it.", "The gradient at Pd is what is left of large parts that cancel. In our repeats of gradients over 0.3 × 10²¹ V/m² that passed our other checks, our DFT code's and VASP's sizes differed by over a quarter at 3 of 36 sites of Pd.", "The gradient at Au is less sure than the known error says. Those of linear gold(I) were 11 to 38% too small, and those of square-planar gold(III) up to 1.9 mm/s off, most of all where the measured one is near zero.", "At Mg1, Mg2, Mg3, Mg4 and Pd, a coarser mesh of k-points may change the gradient by up to a quarter, or by 0.04 × 10²¹ V/m² where it is small.", "Where the asymmetry is near 1, Vzz's sign and axis say little."]}, "run_times": {"this_property": ["Our DFT code, r²SCAN single point with electric field gradients (11 atoms, 960 k-points): 89 s on 4 vCPUs (Intel Xeon).", "Our DFT code, r²SCAN single point with electric field gradients on a coarser k-mesh as a check (11 atoms, 432 k-points): 67 s on 4 vCPUs (Intel Xeon).", "Our DFT code, r²SCAN single point (11 atoms, 480 k-points): 13 s on 16 vCPUs (AMD EPYC).", "Together these used 14 vCPU-minutes."]}}